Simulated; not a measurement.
{"formula": "BaCu2(TeO3)2Cl2", "space_group": "P2_1", "property": "dielectric response", "method": {"name": "r²SCAN finite displacements for the vibrations and the Born charges, by forces and Berry phases, and HSE06 perturbation theory for the electronic permittivity, at 0 K, in its magnetic order", "program": "dft", "known_error": "In our tests of this method on magnetic insulators in which HSE06 gave a value, most of them with a U, the electronic permittivity was typically 5% from the measured one (12 crystals, whose mean errors reached 10%), and the static one typically 7% (15, many measured at room temperature, whose mean errors reached 21%)."}, "notes": ["Perturbation theory here doesn't take r²SCAN with spin, so the electronic permittivity is HSE06's, on the same structure.", "The indices and the reflectance, at normal incidence, hold well below the gap and above the vibrations, and the polarisability is by Clausius and Mossotti's relation. A single permittivity is a mean over directions, and the single index and the reflectance follow from the mean electronic permittivity. The principal indices are listed lowest first, and the birefringence is their spread.", "Tensors have x along a and y in the plane of a and b, and a Born tensor is that of the atom at its site's listed position, with a row for each direction of the field. An element's sites are numbered in the structure's order.", "The listed frequencies are harmonic, at Γ and transverse, with each degenerate set given once. Stability away from Γ wasn't calculated.", "The static permittivity is for a cell that keeps its shape, so it leaves out any part from a piezoelectric strain.", "The values leave out spin–orbit coupling.", "The remaining notes are on the crystal's structure and ground state.", "r²SCAN can choose the wrong magnetic order, or give one to a crystal that really has none."], "caution": "Some of these results are doubtful; see the notes after them.", "values": {"static_permittivity": 9.92, "electronic_permittivity": 3.74, "ionic_permittivity": 6.18, "refractive_index": 1.93, "principal_refractive_indices": [1.924, 1.93, 1.949], "birefringence": 0.024, "reflectance_below_the_gap": 0.101, "electronic_polarisability_Å3_per_formula_unit": 26.1, "static_permittivity_tensor": [[10.7, 0, 1.44], [0, 9.37, 0], [1.44, 0, 9.73]], "electronic_permittivity_tensor": [[3.79, 0, 0.02], [0, 3.7, 0], [0.02, 0, 3.73]], "born_charges_e": [{"site": "Ba", "mean": 2.84, "tensor": [[3.23, -0.05, -0.07], [0.2, 2.66, 0.1], [0.07, 0.13, 2.62]]}, {"site": "Cu1", "mean": 1.98, "tensor": [[1.97, 0.2, 0.11], [0.03, 2.15, -0.58], [0.06, -0.55, 1.82]]}, {"site": "Cu2", "mean": 1.89, "tensor": [[1.93, 0.13, 0.12], [0.11, 1.56, -0.88], [-0.32, -0.72, 2.18]]}, {"site": "Te1", "mean": 3.51, "tensor": [[3.98, -0.37, -0.65], [-0.52, 2.96, -0.88], [0.19, -1.08, 3.58]]}, {"site": "Te2", "mean": 3.76, "tensor": [[3.37, -0.26, 0.53], [-0.02, 4.07, -1.21], [0.19, -0.99, 3.82]]}, {"site": "Cl1", "mean": -1.5, "tensor": [[-1.19, -0.01, 0.32], [-0.05, -1.62, -0.04], [0.3, 0.06, -1.69]]}, {"site": "Cl2", "mean": -1.29, "tensor": [[-1.38, 0.11, -0.02], [0.18, -1.37, -0.02], [0.09, -0.14, -1.12]]}, {"site": "O1", "mean": -2.16, "tensor": [[-3.69, 0.61, -0.62], [-0.09, -1.56, 0.2], [-0.58, 0.44, -1.23]]}, {"site": "O2", "mean": -1.9, "tensor": [[-1.74, -0.21, 0.99], [-0.34, -1.29, 0.77], [0.36, 0.14, -2.68]]}, {"site": "O3", "mean": -1.78, "tensor": [[-1.17, 0.82, -0.13], [0.47, -2.31, 0.23], [-0.39, 0.92, -1.85]]}, {"site": "O4", "mean": -1.78, "tensor": [[-1.81, 0.21, 0.48], [-0.04, -1.49, 0.48], [0.27, 0.13, -2.04]]}, {"site": "O5", "mean": -1.78, "tensor": [[-1.47, -0.7, -0.45], [-0.61, -2.52, -0.12], [-0.18, 0.48, -1.34]]}, {"site": "O6", "mean": -1.78, "tensor": [[-2.03, -0.22, -0.63], [-0.36, -1.24, -0.9], [-0.06, -0.42, -2.07]]}], "infrared_active_frequencies_cm-1": [49, 59, 60, 69, 71, 76, 77, 79, 83, 86, 87, 96, 97, 99, 107, 109, 112, 114, 119, 121, 122, 125, 130, 141, 142, 144, 147, 158, 161, 167, 168, 171, 186, 189, 195, 204, 206, 209, 223, 225, 228, 246, 247, 250, 258, 268, 268, 294, 301, 333, 336, 356, 373, 374, 400, 422, 433, 470, 479, 495, 497, 535, 546, 619, 623, 631, 644, 666, 676, 677, 693, 723, 731, 743, 743], "permittivity_that_each_adds": [0.0, 0.0, 1.47, 0.1, 0.07, 0.05, 0.22, 0.18, 0.03, 0.16, 0.25, 0.0, 0.01, 0.01, 0.24, 0.07, 0.02, 0.05, 0.12, 0.26, 0.01, 0.13, 0.04, 0.13, 0.12, 0.09, 0.05, 0.16, 0.01, 0.01, 0.03, 0.0, 0.16, 0.09, 0.05, 0.0, 0.04, 0.03, 0.01, 0.07, 0.01, 0.05, 0.08, 0.02, 0.03, 0.05, 0.03, 0.03, 0.02, 0.01, 0.1, 0.05, 0.07, 0.01, 0.02, 0.1, 0.0, 0.13, 0.06, 0.01, 0.14, 0.0, 0.07, 0.22, 0.01, 0.07, 0.04, 0.03, 0.04, 0.11, 0.01, 0.02, 0.0, 0.0, 0.01], "other_optical_frequencies_cm-1": [], "highest_polar_longitudinal_frequency_cm-1": 750}, "structure": {"cell": {"a": 7.449, "b": 7.489, "c": 8.285, "beta": 97.67}, "sites": [["Ba", "2a", 0.1374, 0, 0.0673], ["Cu", "2a", 0.3095, 0.0272, 0.5976], ["Cu", "2a", 0.36, 0.4989, 0.086], ["Te", "2a", 0.1324, 0.3709, 0.3917], ["Te", "2a", 0.342, 0.6515, 0.767], ["Cl", "2a", 0.1104, 0.2578, 0.7616], ["Cl", "2a", 0.4529, 0.7312, 0.379], ["O", "2a", 0.1228, 0.8456, 0.6336], ["O", "2a", 0.1557, 0.3865, 0.1679], ["O", "2a", 0.1847, 0.1253, 0.3988], ["O", "2a", 0.1988, 0.6624, 0.9412], ["O", "2a", 0.4468, 0.886, 0.7677], ["O", "2a", 0.477, 0.068, 0.066]], "relaxed_in": "r²SCAN", "starting_structure": "a calculated one from the Materials Project"}, "ground_state": {"method": "r²SCAN", "program": "dft", "energy_above_hull_meV_per_atom": 0, "magnetic_order": "ferrimagnetic"}, "notes_on_the_results": {"notes": ["Of the 6.18 that the ions add to the mean permittivity, 1.47 comes from the vibration at 60 cm⁻¹ (kinetic energy 34% Cl, 19% Te, 16% Ba, 16% Cu and 14% O). The polar vibrations' mean frequency, weighted by what each adds and taken over inverse squares, is 94 cm⁻¹.", "The lowest optical vibration's kinetic energy is 59% Ba and 20% Cl, and the highest one's 94% O.", "Where the gap without exact exchange is narrow or closed, as it is here, HSE06's electronic permittivity can be far off.", "For comparison, the crystal was relaxed again and calculated wholly in PBEsol, with a U of 7 eV on Cu. Its volume there is 2.3% smaller. Its gap on the k-mesh is then 1.53 eV. That gives a mean electronic permittivity of 4.62 and a static one of 12.2, with the lowest vibration at 48 cm⁻¹. That relaxation, and any run in PBEsol with phonons or Berry phases, count in this record's times, but not in its values.", "The remaining notes are on the crystal's structure and ground state.", "Its opposed Cu moments are equal, as in an antiferromagnet, and it counts as ferrimagnetic only because no symmetry relates their sites.", "Without a U, the gap in r²SCAN of a compound with moments on an open d shell can be several times too narrow."]}, "run_times": {"this_property": ["r²SCAN finite-difference Γ-point phonons with their ground state (26 atoms, 54 k-points, spin-polarised): 35 min on 16 vCPUs (Intel Xeon).", "r²SCAN single point with Berry-phase polarisation, 79 runs (26 atoms, 5×5×5 k-mesh, spin-polarised): 46 s to 5.3 min each on 16 vCPUs, summing to 1.8 h.", "HSE06 single point (26 atoms, 3×3×3 k-mesh, spin-polarised): 69 s on 16 vCPUs (AMD EPYC).", "HSE06 DFPT permittivity and Born charges with their ground state (26 atoms, 3×3×3 k-mesh, further k-points of its own for the field's response, spin-polarised): 8.4 min on 32 vCPUs (AMD EPYC).", "PBEsol+U single point, 2 runs (26 atoms, 3×3×3 k-mesh, spin-polarised): 19 to 27 s each on 4 vCPUs (AMD EPYC).", "PBEsol+U single point (26 atoms, 90 k-points, spin-polarised): 21 s on 16 vCPUs (AMD EPYC).", "PBEsol+U search for the lowest filling of the orbitals (26 atoms, 6 k-points, spin-polarised, light settings): 19 s on 4 vCPUs (AMD EPYC).", "PBEsol+U relaxation (26 atoms, 3×3×3 k-mesh, spin-polarised, 7 steps): 19 s on 16 vCPUs (AMD EPYC).", "PBEsol+U single point with band energies, 2 runs (26 atoms, 90 k-points, spin-polarised): 27 s (bands at 26 k-points) and 39 s (bands at 75 k-points) on 16 vCPUs (AMD EPYC).", "PBEsol+U DFPT Γ-point phonons, permittivity and Born charges with their ground state (26 atoms, 36 k-points, further k-points of its own for the field's response, spin-polarised): 6.4 min on 16 vCPUs (Intel Xeon).", "Together these used 46 vCPU-hours."]}}